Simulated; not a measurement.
{"material": "amorphous Sr₀.₉Ga₀.₁O₁.₀₅ on GaN", "family": "amorphous insulators on GaN and silicon carbide", "design": {"channel": "GaN", "host": "Sr", "guest": "Ga", "share": 0.1, "nitrogen": 0}, "what": "one periodic stack of amorphous Sr₀.₉Ga₀.₁O₁.₀₅ and GaN(0001), with two interfaces", "formula": "Ga126Sr49H18N120O67", "method": "Quenched from the melt with the learned potential PET-MAD, and partly relaxed in r²SCAN with the channel's inner planes held. The barriers use this stack's line-up, HSE06 edges for the channel, and dielectric-dependent PBE0 edges for the vibrating glass. The channel is two mirrored halves, whose backs are capped with hydrogen and face each other across a gap.", "check_against_measurements": {"summary": "Barriers for holes were compared with 18 photoemission values from three groups, mostly of simple oxides on GaN. A change of insulator within one group's values was 0.63 eV off, against 1.03 eV for predicting no change, but among the metal oxides alone it was hardly better than predicting no change. Barriers for electrons failed the same check (1.6 eV off, no better than no change), and oxynitrides, the interface's own dipole and the other properties are unchecked.", "properties": {"barrier for holes": {"bar": "missed, with an error in a change of 0.63 eV, where 0.5 was allowed and predicting no change gives 1.03", "least_change_taken_as_resolved": "0.65 eV"}}, "failed": {"barrier for electrons": "an error in a change of 1.63 eV, against a bar of 0.50 and 1.60 for predicting no change"}}, "known_limit": "Against 12 measured cases on GaN and SiC, ten of this method's conduction edges were within about 0.8 eV, as often high as low. MgO's was about 3 eV too low, and that of an oxide of Al and Ti 1.5 eV too high. So a change in the barrier for electrons between insulators was no better than predicting none.", "caveats": ["By our own rule, a cell is partly crystallised if its cations' strongest Bragg peak is over half a perfect crystal's. Glassy ones have 0.15 to 0.4 of it, and some lie between.", "The hybrid's gaps of these glasses can miss those of real films by about 2 eV either way. Silica's is 9.9 eV against a measured 8.9 (Afanas'ev and Stesmans, 2000), and MgO's barriers on GaN are 2.3 eV for holes and 0.1 for electrons, against a measured 1.2 and 2.8 (Supardan and colleagues, 2019)."], "quench_ps": 13.8, "partly_crystallised": false, "strongest_bragg_peak_of_the_cations": 0.27, "barriers_ev": {"electrons": 0.741, "holes": 0.634}, "r2scan_gap_at_one_k_point_ev": 1.97, "largest_force_left_ev_angstrom": 0.03, "structure_from_learned_potential": {"lattice_angstrom": [[9.567, 5.524, 0.0], [-9.567, 5.524, 0.0], [0.0, 0.0, 54.319]], "sites_fractional": [["Ga", 0.0027, 0.5076, 0.5189], ["Ga", 0.1824, 0.8329, 0.5177], ["Ga", 0.9869, 0.9789, 0.5189], ["Ga", 0.172, 0.3393, 0.5201], ["Ga", 0.3357, 0.6675, 0.5098], ["Ga", 0.326, 0.1661, 0.519], ["Ga", 0.5236, 0.5118, 0.515], ["Ga", 0.6627, 0.8384, 0.5181], ["Ga", 0.4741, 0.9824, 0.5172], ["Ga", 0.6627, 0.3301, 0.5121], ["Ga", 0.8166, 0.6529, 0.5166], ["Ga", 0.8449, 0.1674, 0.5194], ["N", 0.1678, 0.6643, 0.5035], ["N", 0.3283, 0.0081, 0.5034], ["N", 0.1569, 0.1622, 0.5073], ["N", 0.3448, 0.5019, 0.5057], ["N", 0.4993, 0.8365, 0.5032], ["N", 0.4952, 0.3304, 0.5046], ["N", 0.6729, 0.6832, 0.5024], ["N", 0.8319, 0.9985, 0.5053], ["N", 0.6603, 0.1569, 0.5091], ["N", 0.8314, 0.4948, 0.5045], ["N", 0.001, 0.8174, 0.5067], ["N", 0.005, 0.3409, 0.5063], ["Ga", 0.1647, 0.6666, 0.4678], ["Ga", 0.3323, 0.0014, 0.4684], ["Ga", 0.1645, 0.1654, 0.4705], ["Ga", 0.3339, 0.4977, 0.4685], ["Ga", 0.5024, 0.8352, 0.4676], ["Ga", 0.4973, 0.3316, 0.4683], ["Ga", 0.668, 0.6697, 0.4677], ["Ga", 0.8336, 0.9994, 0.4696], ["Ga", 0.6666, 0.1637, 0.4694], ["Ga", 0.835, 0.5011, 0.4683], ["Ga", 0.0006, 0.8318, 0.4699], ["Ga", 0.0011, 0.3346, 0.4701], ["N", 0.0, 0.5, 0.4569], ["N", 0.1667, 0.8333, 0.4569], ["N", 0.0, 0.0, 0.4569], ["N", 0.1667, 0.3333, 0.4569], ["N", 0.3333, 0.6667, 0.4569], ["N", 0.3333, 0.1667, 0.4569], ["N", 0.5, 0.5, 0.4569], ["N", 0.6667, 0.8333, 0.4569], ["N", 0.5, 0.0, 0.4569], ["N", 0.6667, 0.3333, 0.4569], ["N", 0.8333, 0.6667, 0.4569], ["N", 0.8333, 0.1667, 0.4569], ["Ga", 0.0, 0.5, 0.4209], ["Ga", 0.1667, 0.8333, 0.4209], ["Ga", 0.0, 0.0, 0.4209], ["Ga", 0.1667, 0.3333, 0.4209], ["Ga", 0.3333, 0.6667, 0.4209], ["Ga", 0.3333, 0.1667, 0.4209], ["Ga", 0.5, 0.5, 0.4209], ["Ga", 0.6667, 0.8333, 0.4209], ["Ga", 0.5, 0.0, 0.4209], ["Ga", 0.6667, 0.3333, 0.4209], ["Ga", 0.8333, 0.6667, 0.4209], ["Ga", 0.8333, 0.1667, 0.4209], ["N", 0.1667, 0.6667, 0.4091], ["N", 0.3333, 1.0, 0.4091], ["N", 0.1667, 0.1667, 0.4091], ["N", 0.3333, 0.5, 0.4091], ["N", 0.5, 0.8333, 0.4091], ["N", 0.5, 0.3333, 0.4091], ["N", 0.6667, 0.6667, 0.4091], ["N", 0.8333, 1.0, 0.4091], ["N", 0.6667, 0.1667, 0.4091], ["N", 0.8333, 0.5, 0.4091], ["N", 0.0, 0.8333, 0.4091], ["N", 1.0, 0.3333, 0.4091], ["Ga", 0.1667, 0.6667, 0.3731], ["Ga", 0.3333, 1.0, 0.3731], ["Ga", 0.1667, 0.1667, 0.3731], ["Ga", 0.3333, 0.5, 0.3731], ["Ga", 0.5, 0.8333, 0.3731], ["Ga", 0.5, 0.3333, 0.3731], ["Ga", 0.6667, 0.6667, 0.3731], ["Ga", 0.8333, 1.0, 0.3731], ["Ga", 0.6667, 0.1667, 0.3731], ["Ga", 0.8333, 0.5, 0.3731], ["Ga", 0.0, 0.8333, 0.3731], ["Ga", 1.0, 0.3333, 0.3731], ["N", 0.0, 0.5, 0.3613], ["N", 0.1667, 0.8333, 0.3613], ["N", 0.0, 0.0, 0.3613], ["N", 0.1667, 0.3333, 0.3613], ["N", 0.3333, 0.6667, 0.3613], ["N", 0.3333, 0.1667, 0.3613], ["N", 0.5, 0.5, 0.3613], ["N", 0.6667, 0.8333, 0.3613], ["N", 0.5, 0.0, 0.3613], ["N", 0.6667, 0.3333, 0.3613], ["N", 0.8333, 0.6667, 0.3613], ["N", 0.8333, 0.1667, 0.3613], ["Ga", 0.0, 0.5, 0.3253], ["Ga", 0.1667, 0.8333, 0.3253], ["Ga", 0.0, 0.0, 0.3253], ["Ga", 0.1667, 0.3333, 0.3253], ["Ga", 0.3333, 0.6667, 0.3253], ["Ga", 0.3333, 0.1667, 0.3253], ["Ga", 0.5, 0.5, 0.3253], ["Ga", 0.6667, 0.8333, 0.3253], ["Ga", 0.5, 0.0, 0.3253], ["Ga", 0.6667, 0.3333, 0.3253], ["Ga", 0.8333, 0.6667, 0.3253], ["Ga", 0.8333, 0.1667, 0.3253], ["N", 0.1667, 0.6667, 0.3135], ["N", 0.3333, 1.0, 0.3135], ["N", 0.1667, 0.1667, 0.3135], ["N", 0.3333, 0.5, 0.3135], ["N", 0.5, 0.8333, 0.3135], ["N", 0.5, 0.3333, 0.3135], ["N", 0.6667, 0.6667, 0.3135], ["N", 0.8333, 1.0, 0.3135], ["N", 0.6667, 0.1667, 0.3135], ["N", 0.8333, 0.5, 0.3135], ["N", 0.0, 0.8333, 0.3135], ["N", 1.0, 0.3333, 0.3135], ["H", 0.3333, 1.0, 0.2947], ["H", 0.1667, 0.1667, 0.2947], ["H", 0.3333, 0.5, 0.2947], ["H", 0.5, 0.8333, 0.2947], ["H", 0.6667, 0.6667, 0.2947], ["H", 0.6667, 0.1667, 0.2947], ["H", 0.8333, 0.5, 0.2947], ["H", 0.0, 0.8333, 0.2947], ["H", 1.0, 0.3333, 0.2947], ["Ga", 0.0265, 0.5087, 0.0015], ["Ga", 0.1743, 0.8457, 0.9991], ["Ga", 0.9879, 0.9907, 0.9978], ["Ga", 0.1653, 0.3306, 0.0074], ["Ga", 0.317, 0.6513, 0.0005], ["Ga", 0.3351, 0.1863, 0.9991], ["Ga", 0.5047, 0.5181, 0.002], ["Ga", 0.6453, 0.8066, 0.9989], ["Ga", 0.501, 0.9958, 0.9983], ["Ga", 0.6679, 0.3273, 0.997], ["Ga", 0.8374, 0.6592, 0.997], ["Ga", 0.8394, 0.1702, 0.9974], ["N", 0.172, 0.6822, 0.0141], ["N", 0.3412, 0.0163, 0.0103], ["N", 0.1579, 0.1595, 0.0121], ["N", 0.3307, 0.4966, 0.0138], ["N", 0.489, 0.8226, 0.0112], ["N", 0.5091, 0.3464, 0.0107], ["N", 0.6813, 0.6676, 0.0133], ["N", 0.8193, 0.9909, 0.0092], ["N", 0.6689, 0.1639, 0.0105], ["N", 0.8431, 0.4938, 0.0092], ["N", 0.9994, 0.831, 0.0103], ["N", 0.0003, 0.3323, 0.0135], ["Ga", 0.1675, 0.6694, 0.0488], ["Ga", 0.3348, 0.0019, 0.0467], ["Ga", 0.1655, 0.1629, 0.0484], ["Ga", 0.3346, 0.5014, 0.0495], ["Ga", 0.4991, 0.8328, 0.0473], ["Ga", 0.5022, 0.3349, 0.0471], ["Ga", 0.6702, 0.6681, 0.0483], ["Ga", 0.8311, 0.9987, 0.0462], ["Ga", 0.667, 0.1664, 0.0467], ["Ga", 0.8339, 0.4993, 0.0464], ["Ga", 0.9995, 0.8322, 0.0466], ["Ga", 0.9975, 0.3327, 0.0491], ["N", 0.0, 0.5, 0.0596], ["N", 0.1667, 0.8333, 0.0596], ["N", 0.0, 0.0, 0.0596], ["N", 0.1667, 0.3333, 0.0596], ["N", 0.3333, 0.6667, 0.0596], ["N", 0.3333, 0.1667, 0.0596], ["N", 0.5, 0.5, 0.0596], ["N", 0.6667, 0.8333, 0.0596], ["N", 0.5, 0.0, 0.0596], ["N", 0.6667, 0.3333, 0.0596], ["N", 0.8333, 0.6667, 0.0596], ["N", 0.8333, 0.1667, 0.0596], ["Ga", 0.0, 0.5, 0.0956], ["Ga", 0.1667, 0.8333, 0.0956], ["Ga", 0.0, 0.0, 0.0956], ["Ga", 0.1667, 0.3333, 0.0956], ["Ga", 0.3333, 0.6667, 0.0956], ["Ga", 0.3333, 0.1667, 0.0956], ["Ga", 0.5, 0.5, 0.0956], ["Ga", 0.6667, 0.8333, 0.0956], ["Ga", 0.5, 0.0, 0.0956], ["Ga", 0.6667, 0.3333, 0.0956], ["Ga", 0.8333, 0.6667, 0.0956], ["Ga", 0.8333, 0.1667, 0.0956], ["N", 0.1667, 0.6667, 0.1074], ["N", 0.3333, 1.0, 0.1074], ["N", 0.1667, 0.1667, 0.1074], ["N", 0.3333, 0.5, 0.1074], ["N", 0.5, 0.8333, 0.1074], ["N", 0.5, 0.3333, 0.1074], ["N", 0.6667, 0.6667, 0.1074], ["N", 0.8333, 1.0, 0.1074], ["N", 0.6667, 0.1667, 0.1074], ["N", 0.8333, 0.5, 0.1074], ["N", 0.0, 0.8333, 0.1074], ["N", 1.0, 0.3333, 0.1074], ["Ga", 0.1667, 0.6667, 0.1434], ["Ga", 0.3333, 1.0, 0.1434], ["Ga", 0.1667, 0.1667, 0.1434], ["Ga", 0.3333, 0.5, 0.1434], ["Ga", 0.5, 0.8333, 0.1434], ["Ga", 0.5, 0.3333, 0.1434], ["Ga", 0.6667, 0.6667, 0.1434], ["Ga", 0.8333, 1.0, 0.1434], ["Ga", 0.6667, 0.1667, 0.1434], ["Ga", 0.8333, 0.5, 0.1434], ["Ga", 0.0, 0.8333, 0.1434], ["Ga", 1.0, 0.3333, 0.1434], ["N", 0.0, 0.5, 0.1552], ["N", 0.1667, 0.8333, 0.1552], ["N", 0.0, 0.0, 0.1552], ["N", 0.1667, 0.3333, 0.1552], ["N", 0.3333, 0.6667, 0.1552], ["N", 0.3333, 0.1667, 0.1552], ["N", 0.5, 0.5, 0.1552], ["N", 0.6667, 0.8333, 0.1552], ["N", 0.5, 0.0, 0.1552], ["N", 0.6667, 0.3333, 0.1552], ["N", 0.8333, 0.6667, 0.1552], ["N", 0.8333, 0.1667, 0.1552], ["Ga", 0.0, 0.5, 0.1913], ["Ga", 0.1667, 0.8333, 0.1913], ["Ga", 0.0, 0.0, 0.1913], ["Ga", 0.1667, 0.3333, 0.1913], ["Ga", 0.3333, 0.6667, 0.1913], ["Ga", 0.3333, 0.1667, 0.1913], ["Ga", 0.5, 0.5, 0.1913], ["Ga", 0.6667, 0.8333, 0.1913], ["Ga", 0.5, 0.0, 0.1913], ["Ga", 0.6667, 0.3333, 0.1913], ["Ga", 0.8333, 0.6667, 0.1913], ["Ga", 0.8333, 0.1667, 0.1913], ["N", 0.1667, 0.6667, 0.203], ["N", 0.3333, 1.0, 0.203], ["N", 0.1667, 0.1667, 0.203], ["N", 0.3333, 0.5, 0.203], ["N", 0.5, 0.8333, 0.203], ["N", 0.5, 0.3333, 0.203], ["N", 0.6667, 0.6667, 0.203], ["N", 0.8333, 1.0, 0.203], ["N", 0.6667, 0.1667, 0.203], ["N", 0.8333, 0.5, 0.203], ["N", 0.0, 0.8333, 0.203], ["N", 1.0, 0.3333, 0.203], ["H", 0.3333, 1.0, 0.2218], ["H", 0.1667, 0.1667, 0.2218], ["H", 0.3333, 0.5, 0.2218], ["H", 0.5, 0.8333, 0.2218], ["H", 0.6667, 0.6667, 0.2218], ["H", 0.6667, 0.1667, 0.2218], ["H", 0.8333, 0.5, 0.2218], ["H", 0.0, 0.8333, 0.2218], ["H", 1.0, 0.3333, 0.2218], ["O", 0.48, 0.5728, 0.5985], ["Sr", 0.9393, 0.294, 0.6405], ["O", 0.5846, 0.7184, 0.8453], ["O", 0.2906, 0.6386, 0.8681], ["O", 0.5029, 0.0861, 0.7514], ["O", 0.2001, 0.2376, 0.7692], ["Sr", 0.5269, 0.8547, 0.8733], ["O", 0.6589, 0.5387, 0.5406], ["O", 0.7982, 0.0447, 0.6602], ["O", 0.1667, 0.5462, 0.9745], ["O", 0.8886, 0.1717, 0.5516], ["O", 0.7466, 0.0827, 0.7902], ["O", 0.5902, 0.7267, 0.7818], ["Sr", 0.009, 0.8291, 0.9411], ["Sr", 0.5708, 0.279, 0.6635], ["Sr", 0.0827, 0.4774, 0.8933], ["O", 0.3934, 0.3082, 0.7264], ["O", 0.2114, 0.3751, 0.5528], ["Sr", 0.3152, 0.6098, 0.693], ["O", 0.4289, 0.3776, 0.6499], ["O", 0.8254, 0.3203, 0.9098], ["Sr", 0.1122, 0.2131, 0.9461], ["Sr", 0.6423, 0.9465, 0.7526], ["O", 0.3336, 0.1701, 0.5528], ["Sr", 0.2878, 0.1785, 0.6251], ["Sr", 0.3309, 0.6278, 0.8231], ["Sr", 0.3829, 0.6917, 0.5749], ["Sr", 0.8365, 0.5045, 0.7805], ["Sr", 0.2947, 0.4974, 0.6311], ["O", 0.3139, 0.1477, 0.8696], ["O", 0.4857, 0.9043, 0.597], ["Sr", 0.5619, 0.458, 0.9487], ["Sr", 0.2701, 0.2753, 0.6832], ["O", 0.0058, 0.0755, 0.8099], ["Ga", 0.6911, 0.0907, 0.6801], ["O", 0.8622, 0.7718, 0.6725], ["O", 0.8048, 0.27, 0.6024], ["Sr", 0.3687, 0.9447, 0.7149], ["O", 0.2081, 0.6135, 0.7844], ["Sr", 0.724, 0.0299, 0.582], ["O", 0.6367, 0.3658, 0.8035], ["Sr", 0.4385, 0.2469, 0.7703], ["O", 0.3317, 0.2553, 0.9677], ["Sr", 0.3821, 0.5799, 0.7572], ["Sr", 0.0487, 0.96, 0.7737], ["O", 0.4868, 0.6931, 0.66], ["Sr", 0.3128, 0.8734, 0.7742], ["Sr", 0.6354, 0.5926, 0.6337], ["O", 0.38, 0.7699, 0.7368], ["Sr", 0.5855, 0.2106, 0.8845], ["O", 0.9867, 0.9955, 0.9646], ["Sr", 0.2437, 0.9029, 0.8886], ["Sr", 0.9549, 0.9626, 0.6401], ["O", 0.7016, 0.0434, 0.7121], ["Sr", 0.1149, 0.6117, 0.7392], ["Sr", 0.253, 0.8753, 0.6519], ["O", 0.1848, 0.0459, 0.9178], ["O", 0.1962, 0.8588, 0.9655], ["O", 0.8216, 0.6263, 0.9632], ["Ga", 0.7276, 0.7093, 0.7632], ["Sr", 0.0217, 0.385, 0.5764], ["O", 0.7605, 0.5411, 0.5937], ["O", 0.7924, 0.2857, 0.6822], ["Sr", 0.4954, 0.4009, 0.5737], ["Sr", 0.7651, 0.9143, 0.815], ["O", 0.6459, 0.5161, 0.754], ["Ga", 0.7146, 0.3699, 0.6085], ["O", 0.1703, 0.9243, 0.6105], ["O", 0.6633, 0.4395, 0.7005], ["O", 0.208, 0.0514, 0.6657], ["O", 0.7709, 0.8715, 0.6109], ["Sr", 0.3086, 0.7515, 0.9454], ["Sr", 0.0353, 0.8974, 0.7071], ["O", 0.1542, 0.729, 0.6907], ["O", 0.9516, 0.917, 0.551], ["Sr", 0.0279, 0.6811, 0.5909], ["Sr", 0.5795, 0.1321, 0.8118], ["Sr", 0.6921, 0.2708, 0.7268], ["O", 0.1546, 0.5739, 0.6064], ["O", 0.6487, 0.3042, 0.9628], ["O", 0.8422, 0.7258, 0.79], ["O", 0.4704, 0.3176, 0.9115], ["Sr", 0.9026, 0.4598, 0.9469], ["Ga", 0.2858, 0.2117, 0.8994], ["Sr", 0.9745, 0.2657, 0.7062], ["O", 0.5063, 0.0234, 0.67], ["O", 0.0973, 0.219, 0.6139], ["O", 0.6134, 0.8201, 0.5505], ["O", 0.3537, 0.4277, 0.8281], ["Ga", 0.2139, 0.2736, 0.7364], ["O", 0.7656, 0.4442, 0.6407], ["Sr", 0.3717, 0.0166, 0.5816], ["O", 0.0901, 0.1328, 0.7164], ["Sr", 0.6956, 0.12, 0.9393], ["Sr", 0.2361, 0.17, 0.8273], ["O", 0.2083, 0.3311, 0.9015], ["Sr", 0.3995, 0.4893, 0.8705], ["Sr", 0.5872, 0.8874, 0.6341], ["O", 0.5031, 0.9697, 0.9651], ["O", 0.1915, 0.4265, 0.7285], ["O", 0.4632, 0.9858, 0.909], ["Sr", 0.9958, 0.2537, 0.7856], ["O", 0.1084, 0.6763, 0.917], ["O", 0.3187, 0.0537, 0.7997], ["Sr", 0.6881, 0.8054, 0.6936], ["O", 0.5239, 0.6452, 0.9751], ["O", 0.5186, 0.2506, 0.6046], ["Ga", 0.5629, 0.4811, 0.7218], ["O", 0.1465, 0.8563, 0.7445], ["Sr", 0.3854, 0.0935, 0.9461], ["Sr", 0.8883, 0.5653, 0.6771], ["Sr", 0.6017, 0.5588, 0.8149], ["O", 0.5734, 0.05, 0.8522], ["O", 0.8197, 0.8481, 0.7406], ["O", 0.5144, 0.6124, 0.7171], ["O", 0.895, 0.2286, 0.9653], ["O", 0.1367, 0.3901, 0.6709], ["O", 0.3301, 0.8671, 0.5422], ["Sr", 0.0993, 0.1344, 0.5704], ["O", 0.0198, 0.5642, 0.5507], ["Sr", 0.7459, 0.7369, 0.5744], ["O", 0.9015, 0.3923, 0.748]]}, "structure_after_r2scan": {"lattice_angstrom": [[9.567, 5.524, 0.0], [-9.567, 5.524, 0.0], [0.0, 0.0, 54.319]], "sites_fractional": [["Ga", 0.0018, 0.5071, 0.5186], ["Ga", 0.1818, 0.8325, 0.5174], ["Ga", 0.9857, 0.9779, 0.5188], ["Ga", 0.1713, 0.3396, 0.52], ["Ga", 0.3358, 0.6689, 0.5107], ["Ga", 0.3257, 0.1662, 0.5188], ["Ga", 0.5224, 0.5112, 0.5151], ["Ga", 0.6616, 0.838, 0.5179], ["Ga", 0.4745, 0.9825, 0.5172], ["Ga", 0.6621, 0.3319, 0.5127], ["Ga", 0.8167, 0.6534, 0.5168], ["Ga", 0.845, 0.1673, 0.5195], ["N", 0.1676, 0.6643, 0.5035], ["N", 0.3284, 0.0078, 0.5033], ["N", 0.1559, 0.1617, 0.5073], ["N", 0.3442, 0.5029, 0.5058], ["N", 0.499, 0.8368, 0.5031], ["N", 0.4946, 0.3306, 0.5044], ["N", 0.6725, 0.6824, 0.5024], ["N", 0.8314, 0.9982, 0.5052], ["N", 0.6606, 0.1585, 0.5091], ["N", 0.8309, 0.4955, 0.5045], ["N", 0.0007, 0.8179, 0.5065], ["N", 0.0043, 0.3404, 0.5061], ["Ga", 0.165, 0.6665, 0.468], ["Ga", 0.3324, 0.0015, 0.4684], ["Ga", 0.1642, 0.1653, 0.4706], ["Ga", 0.334, 0.4982, 0.4688], ["Ga", 0.5021, 0.835, 0.4678], ["Ga", 0.4973, 0.3317, 0.4684], ["Ga", 0.6681, 0.6698, 0.4678], ["Ga", 0.8334, 0.9994, 0.4697], ["Ga", 0.6664, 0.1639, 0.4697], ["Ga", 0.8348, 0.501, 0.4685], ["Ga", 0.0005, 0.8317, 0.4699], ["Ga", 0.001, 0.3346, 0.4701], ["N", 0.0, 0.5, 0.4569], ["N", 0.1667, 0.8333, 0.4569], ["N", 0.0, 0.0, 0.4569], ["N", 0.1667, 0.3333, 0.4569], ["N", 0.3333, 0.6667, 0.4569], ["N", 0.3333, 0.1667, 0.4569], ["N", 0.5, 0.5, 0.4569], ["N", 0.6667, 0.8333, 0.4569], ["N", 0.5, 0.0, 0.4569], ["N", 0.6667, 0.3333, 0.4569], ["N", 0.8333, 0.6667, 0.4569], ["N", 0.8333, 0.1667, 0.4569], ["Ga", 0.0, 0.5, 0.4209], ["Ga", 0.1667, 0.8333, 0.4209], ["Ga", 0.0, 0.0, 0.4209], ["Ga", 0.1667, 0.3333, 0.4209], ["Ga", 0.3333, 0.6667, 0.4209], ["Ga", 0.3333, 0.1667, 0.4209], ["Ga", 0.5, 0.5, 0.4209], ["Ga", 0.6667, 0.8333, 0.4209], ["Ga", 0.5, 0.0, 0.4209], ["Ga", 0.6667, 0.3333, 0.4209], ["Ga", 0.8333, 0.6667, 0.4209], ["Ga", 0.8333, 0.1667, 0.4209], ["N", 0.1667, 0.6667, 0.4091], ["N", 0.3333, 1.0, 0.4091], ["N", 0.1667, 0.1667, 0.4091], ["N", 0.3333, 0.5, 0.4091], ["N", 0.5, 0.8333, 0.4091], ["N", 0.5, 0.3333, 0.4091], ["N", 0.6667, 0.6667, 0.4091], ["N", 0.8333, 1.0, 0.4091], ["N", 0.6667, 0.1667, 0.4091], ["N", 0.8333, 0.5, 0.4091], ["N", 0.0, 0.8333, 0.4091], ["N", 1.0, 0.3333, 0.4091], ["Ga", 0.1667, 0.6667, 0.3731], ["Ga", 0.3333, 1.0, 0.3731], ["Ga", 0.1667, 0.1667, 0.3731], ["Ga", 0.3333, 0.5, 0.3731], ["Ga", 0.5, 0.8333, 0.3731], ["Ga", 0.5, 0.3333, 0.3731], ["Ga", 0.6667, 0.6667, 0.3731], ["Ga", 0.8333, 1.0, 0.3731], ["Ga", 0.6667, 0.1667, 0.3731], ["Ga", 0.8333, 0.5, 0.3731], ["Ga", 0.0, 0.8333, 0.3731], ["Ga", 1.0, 0.3333, 0.3731], ["N", 0.0, 0.5, 0.3613], ["N", 0.1667, 0.8333, 0.3613], ["N", 0.0, 0.0, 0.3613], ["N", 0.1667, 0.3333, 0.3613], ["N", 0.3333, 0.6667, 0.3613], ["N", 0.3333, 0.1667, 0.3613], ["N", 0.5, 0.5, 0.3613], ["N", 0.6667, 0.8333, 0.3613], ["N", 0.5, 0.0, 0.3613], ["N", 0.6667, 0.3333, 0.3613], ["N", 0.8333, 0.6667, 0.3613], ["N", 0.8333, 0.1667, 0.3613], ["Ga", 0.0, 0.5, 0.3253], ["Ga", 0.1667, 0.8333, 0.3253], ["Ga", 0.0, 0.0, 0.3253], ["Ga", 0.1667, 0.3333, 0.3253], ["Ga", 0.3333, 0.6667, 0.3253], ["Ga", 0.3333, 0.1667, 0.3253], ["Ga", 0.5, 0.5, 0.3253], ["Ga", 0.6667, 0.8333, 0.3253], ["Ga", 0.5, 0.0, 0.3253], ["Ga", 0.6667, 0.3333, 0.3253], ["Ga", 0.8333, 0.6667, 0.3253], ["Ga", 0.8333, 0.1667, 0.3253], ["N", 0.1667, 0.6667, 0.3135], ["N", 0.3333, 1.0, 0.3135], ["N", 0.1667, 0.1667, 0.3135], ["N", 0.3333, 0.5, 0.3135], ["N", 0.5, 0.8333, 0.3135], ["N", 0.5, 0.3333, 0.3135], ["N", 0.6667, 0.6667, 0.3135], ["N", 0.8333, 1.0, 0.3135], ["N", 0.6667, 0.1667, 0.3135], ["N", 0.8333, 0.5, 0.3135], ["N", 0.0, 0.8333, 0.3135], ["N", 1.0, 0.3333, 0.3135], ["H", 0.3333, 1.0, 0.2947], ["H", 0.1667, 0.1667, 0.2947], ["H", 0.3333, 0.5, 0.2947], ["H", 0.5, 0.8333, 0.2947], ["H", 0.6667, 0.6667, 0.2947], ["H", 0.6667, 0.1667, 0.2947], ["H", 0.8333, 0.5, 0.2947], ["H", 0.0, 0.8333, 0.2947], ["H", 1.0, 0.3333, 0.2947], ["Ga", 0.0261, 0.5085, 0.0016], ["Ga", 0.1732, 0.8443, 0.9991], ["Ga", 0.9881, 0.9905, 0.998], ["Ga", 0.1655, 0.3311, 0.0068], ["Ga", 0.3171, 0.6512, 0.0004], ["Ga", 0.3344, 0.1851, 0.9992], ["Ga", 0.5047, 0.5184, 0.0018], ["Ga", 0.6465, 0.8072, 0.999], ["Ga", 0.5006, 0.9951, 0.9984], ["Ga", 0.6674, 0.3266, 0.9972], ["Ga", 0.8359, 0.6584, 0.9973], ["Ga", 0.8393, 0.17, 0.9976], ["N", 0.1723, 0.6816, 0.0141], ["N", 0.3406, 0.0153, 0.0103], ["N", 0.1579, 0.1599, 0.0121], ["N", 0.331, 0.4969, 0.0137], ["N", 0.4895, 0.8221, 0.0111], ["N", 0.5087, 0.3465, 0.0106], ["N", 0.6805, 0.6675, 0.0134], ["N", 0.8198, 0.9911, 0.0094], ["N", 0.6685, 0.1632, 0.0106], ["N", 0.8428, 0.4934, 0.0093], ["N", 0.9988, 0.8303, 0.0105], ["N", 0.0006, 0.3325, 0.0134], ["Ga", 0.1675, 0.6695, 0.0488], ["Ga", 0.3347, 0.0019, 0.0467], ["Ga", 0.1653, 0.1632, 0.0483], ["Ga", 0.3344, 0.5013, 0.0494], ["Ga", 0.499, 0.8326, 0.0472], ["Ga", 0.5022, 0.3352, 0.047], ["Ga", 0.6701, 0.6681, 0.0484], ["Ga", 0.8309, 0.9985, 0.0463], ["Ga", 0.667, 0.1663, 0.0467], ["Ga", 0.834, 0.4992, 0.0464], ["Ga", 0.9993, 0.8321, 0.0466], ["Ga", 0.9977, 0.3326, 0.049], ["N", 0.0, 0.5, 0.0596], ["N", 0.1667, 0.8333, 0.0596], ["N", 0.0, 0.0, 0.0596], ["N", 0.1667, 0.3333, 0.0596], ["N", 0.3333, 0.6667, 0.0596], ["N", 0.3333, 0.1667, 0.0596], ["N", 0.5, 0.5, 0.0596], ["N", 0.6667, 0.8333, 0.0596], ["N", 0.5, 0.0, 0.0596], ["N", 0.6667, 0.3333, 0.0596], ["N", 0.8333, 0.6667, 0.0596], ["N", 0.8333, 0.1667, 0.0596], ["Ga", 0.0, 0.5, 0.0956], ["Ga", 0.1667, 0.8333, 0.0956], ["Ga", 0.0, 0.0, 0.0956], ["Ga", 0.1667, 0.3333, 0.0956], ["Ga", 0.3333, 0.6667, 0.0956], ["Ga", 0.3333, 0.1667, 0.0956], ["Ga", 0.5, 0.5, 0.0956], ["Ga", 0.6667, 0.8333, 0.0956], ["Ga", 0.5, 0.0, 0.0956], ["Ga", 0.6667, 0.3333, 0.0956], ["Ga", 0.8333, 0.6667, 0.0956], ["Ga", 0.8333, 0.1667, 0.0956], ["N", 0.1667, 0.6667, 0.1074], ["N", 0.3333, 1.0, 0.1074], ["N", 0.1667, 0.1667, 0.1074], ["N", 0.3333, 0.5, 0.1074], ["N", 0.5, 0.8333, 0.1074], ["N", 0.5, 0.3333, 0.1074], ["N", 0.6667, 0.6667, 0.1074], ["N", 0.8333, 1.0, 0.1074], ["N", 0.6667, 0.1667, 0.1074], ["N", 0.8333, 0.5, 0.1074], ["N", 0.0, 0.8333, 0.1074], ["N", 1.0, 0.3333, 0.1074], ["Ga", 0.1667, 0.6667, 0.1434], ["Ga", 0.3333, 1.0, 0.1434], ["Ga", 0.1667, 0.1667, 0.1434], ["Ga", 0.3333, 0.5, 0.1434], ["Ga", 0.5, 0.8333, 0.1434], ["Ga", 0.5, 0.3333, 0.1434], ["Ga", 0.6667, 0.6667, 0.1434], ["Ga", 0.8333, 1.0, 0.1434], ["Ga", 0.6667, 0.1667, 0.1434], ["Ga", 0.8333, 0.5, 0.1434], ["Ga", 0.0, 0.8333, 0.1434], ["Ga", 1.0, 0.3333, 0.1434], ["N", 0.0, 0.5, 0.1552], ["N", 0.1667, 0.8333, 0.1552], ["N", 0.0, 0.0, 0.1552], ["N", 0.1667, 0.3333, 0.1552], ["N", 0.3333, 0.6667, 0.1552], ["N", 0.3333, 0.1667, 0.1552], ["N", 0.5, 0.5, 0.1552], ["N", 0.6667, 0.8333, 0.1552], ["N", 0.5, 0.0, 0.1552], ["N", 0.6667, 0.3333, 0.1552], ["N", 0.8333, 0.6667, 0.1552], ["N", 0.8333, 0.1667, 0.1552], ["Ga", 0.0, 0.5, 0.1913], ["Ga", 0.1667, 0.8333, 0.1913], ["Ga", 0.0, 0.0, 0.1913], ["Ga", 0.1667, 0.3333, 0.1913], ["Ga", 0.3333, 0.6667, 0.1913], ["Ga", 0.3333, 0.1667, 0.1913], ["Ga", 0.5, 0.5, 0.1913], ["Ga", 0.6667, 0.8333, 0.1913], ["Ga", 0.5, 0.0, 0.1913], ["Ga", 0.6667, 0.3333, 0.1913], ["Ga", 0.8333, 0.6667, 0.1913], ["Ga", 0.8333, 0.1667, 0.1913], ["N", 0.1667, 0.6667, 0.203], ["N", 0.3333, 1.0, 0.203], ["N", 0.1667, 0.1667, 0.203], ["N", 0.3333, 0.5, 0.203], ["N", 0.5, 0.8333, 0.203], ["N", 0.5, 0.3333, 0.203], ["N", 0.6667, 0.6667, 0.203], ["N", 0.8333, 1.0, 0.203], ["N", 0.6667, 0.1667, 0.203], ["N", 0.8333, 0.5, 0.203], ["N", 0.0, 0.8333, 0.203], ["N", 1.0, 0.3333, 0.203], ["H", 0.3333, 1.0, 0.2218], ["H", 0.1667, 0.1667, 0.2218], ["H", 0.3333, 0.5, 0.2218], ["H", 0.5, 0.8333, 0.2218], ["H", 0.6667, 0.6667, 0.2218], ["H", 0.6667, 0.1667, 0.2218], ["H", 0.8333, 0.5, 0.2218], ["H", 0.0, 0.8333, 0.2218], ["H", 1.0, 0.3333, 0.2218], ["O", 0.4743, 0.5718, 0.5985], ["Sr", 0.9226, 0.2825, 0.6409], ["O", 0.5686, 0.6964, 0.8458], ["O", 0.275, 0.6277, 0.8665], ["O", 0.4866, 0.0778, 0.7513], ["O", 0.1777, 0.2193, 0.7686], ["Sr", 0.5134, 0.8419, 0.8726], ["O", 0.6561, 0.5357, 0.5406], ["O", 0.7834, 0.0347, 0.6607], ["O", 0.1657, 0.545, 0.9744], ["O", 0.8882, 0.1704, 0.5517], ["O", 0.75, 0.0763, 0.7905], ["O", 0.554, 0.709, 0.7834], ["Sr", 0.0035, 0.8243, 0.9414], ["Sr", 0.5514, 0.267, 0.6605], ["Sr", 0.0722, 0.4687, 0.893], ["O", 0.3685, 0.2899, 0.7256], ["O", 0.2084, 0.3746, 0.5527], ["Sr", 0.299, 0.6015, 0.6915], ["O", 0.408, 0.3683, 0.6492], ["O", 0.8226, 0.3166, 0.91], ["Sr", 0.1099, 0.2083, 0.9457], ["Sr", 0.6222, 0.9447, 0.7534], ["O", 0.3324, 0.1701, 0.5525], ["Sr", 0.27, 0.1712, 0.6244], ["Sr", 0.3211, 0.6216, 0.8206], ["Sr", 0.3756, 0.691, 0.5753], ["Sr", 0.824, 0.5038, 0.7768], ["Sr", 0.28, 0.4901, 0.63], ["O", 0.3111, 0.1387, 0.8699], ["O", 0.4827, 0.9061, 0.5965], ["Sr", 0.5582, 0.4513, 0.9487], ["Sr", 0.2516, 0.2692, 0.6827], ["O", 0.9957, 0.0493, 0.8107], ["Ga", 0.6709, 0.0798, 0.6791], ["O", 0.8471, 0.7648, 0.6727], ["O", 0.7991, 0.2716, 0.6022], ["Sr", 0.3695, 0.9424, 0.7136], ["O", 0.1855, 0.605, 0.7843], ["Sr", 0.7188, 0.0306, 0.582], ["O", 0.633, 0.3608, 0.8018], ["Sr", 0.4215, 0.235, 0.7704], ["O", 0.329, 0.2511, 0.9678], ["Sr", 0.3528, 0.5703, 0.7563], ["Sr", 0.003, 0.9474, 0.7673], ["O", 0.4683, 0.6816, 0.6588], ["Sr", 0.2851, 0.8649, 0.7737], ["Sr", 0.618, 0.5862, 0.6351], ["O", 0.3606, 0.7644, 0.7368], ["Sr", 0.5791, 0.1981, 0.8846], ["O", 0.9846, 0.9924, 0.9648], ["Sr", 0.2327, 0.8921, 0.889], ["Sr", 0.9373, 0.9542, 0.6406], ["O", 0.6624, 0.0284, 0.7115], ["Sr", 0.0993, 0.6179, 0.7352], ["Sr", 0.2383, 0.864, 0.6499], ["O", 0.1767, 0.0384, 0.9178], ["O", 0.1917, 0.854, 0.9656], ["O", 0.8181, 0.6236, 0.9635], ["Ga", 0.688, 0.6934, 0.7633], ["Sr", 0.019, 0.3843, 0.577], ["O", 0.7541, 0.5387, 0.593], ["O", 0.7702, 0.2738, 0.6809], ["Sr", 0.4918, 0.4005, 0.574], ["Sr", 0.7533, 0.8944, 0.8148], ["O", 0.6112, 0.5031, 0.7534], ["Ga", 0.7091, 0.3712, 0.6085], ["O", 0.1627, 0.9226, 0.6094], ["O", 0.6299, 0.4256, 0.6984], ["O", 0.1889, 0.0417, 0.6648], ["O", 0.7615, 0.8738, 0.6105], ["Sr", 0.3062, 0.7505, 0.9449], ["Sr", 0.0421, 0.8976, 0.7019], ["O", 0.1433, 0.7298, 0.6901], ["O", 0.9487, 0.9136, 0.5507], ["Sr", 0.0215, 0.6822, 0.5893], ["Sr", 0.5804, 0.1284, 0.8118], ["Sr", 0.6629, 0.2627, 0.7242], ["O", 0.1575, 0.5843, 0.6047], ["O", 0.6483, 0.3019, 0.9631], ["O", 0.8118, 0.7142, 0.7886], ["O", 0.4636, 0.2997, 0.913], ["Sr", 0.9023, 0.4592, 0.947], ["Ga", 0.2821, 0.2038, 0.8994], ["Sr", 0.9548, 0.2635, 0.7066], ["O", 0.4886, 0.0124, 0.6675], ["O", 0.0876, 0.2231, 0.6129], ["O", 0.6102, 0.8187, 0.5502], ["O", 0.3263, 0.4073, 0.826], ["Ga", 0.191, 0.2587, 0.736], ["O", 0.7526, 0.444, 0.6407], ["Sr", 0.368, 0.0168, 0.5815], ["O", 0.0627, 0.1176, 0.7162], ["Sr", 0.6936, 0.1194, 0.9396], ["Sr", 0.2266, 0.1446, 0.8274], ["O", 0.206, 0.3237, 0.9013], ["Sr", 0.38, 0.4764, 0.8679], ["Sr", 0.5735, 0.88, 0.634], ["O", 0.4999, 0.9677, 0.9652], ["O", 0.1735, 0.4139, 0.7275], ["O", 0.4525, 0.97, 0.909], ["Sr", 0.0011, 0.2416, 0.7919], ["O", 0.1012, 0.6698, 0.917], ["O", 0.3328, 0.0509, 0.8014], ["Sr", 0.6762, 0.8001, 0.6958], ["O", 0.5251, 0.6435, 0.9747], ["O", 0.5112, 0.2496, 0.6058], ["Ga", 0.5325, 0.4659, 0.7207], ["O", 0.12, 0.8491, 0.7436], ["Sr", 0.3799, 0.0889, 0.9459], ["Sr", 0.8631, 0.5507, 0.6784], ["Sr", 0.5788, 0.5381, 0.8136], ["O", 0.5758, 0.045, 0.8526], ["O", 0.7756, 0.8366, 0.7415], ["O", 0.488, 0.5993, 0.7157], ["O", 0.8934, 0.2253, 0.9653], ["O", 0.119, 0.3839, 0.6703], ["O", 0.33, 0.8647, 0.542], ["Sr", 0.0939, 0.1331, 0.5701], ["O", 0.0169, 0.5613, 0.5504], ["Sr", 0.7376, 0.7353, 0.5749], ["O", 0.88, 0.41, 0.7398]]}, "definitions": "The barrier for holes is the channel's valence edge less the insulator's, and that for electrons is the insulator's conduction edge less the channel's. By our own rule, the glass's valence edge passes over one filled level for every 20 anions, which in oxides usually puts it 0.2 to 0.7 eV under the highest, and with nitrogen can put it further. Its conduction edge passes over up to as many empty levels that are spread over fewer than ten atoms.", "run_times": ["r²SCAN and HSE06 on the channel's crystal (4 atoms): 11 s on 16 vCPUs (Intel Xeon).", "melt, quench and vibrations of the glass with PET-MAD, 6 runs (113 atoms): 2,013 to 2,637 s each on 4 vCPUs (AMD EPYC).", "r²SCAN relaxation of the glass in the DFT code, 6 runs (113 atoms): 392 to 1,132 s each on 16 vCPUs (Intel Xeon).", "levels of the glass in the DFT code, once with HSE06 and twice with dielectric-dependent PBE0, 6 runs (113 atoms): 566 to 2,384 s each on 16 vCPUs (Intel Xeon).", "melt and quench of the insulator on the channel with PET-MAD, 10 runs (290 atoms): 1,496 to 3,274 s each on 16 vCPUs (AMD EPYC).", "r²SCAN relaxation of the stack in the DFT code, 10 runs (380 atoms): 614 to 1,552 s each on 16 vCPUs (Intel Xeon)."]}